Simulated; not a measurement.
{"formula": "Ca2EuBi2", "space_group": "P-3m1", "property": "relaxed structure and formation energy", "method": {"name": "r²SCAN+rVV10", "program": "dft"}, "notes": ["A learned potential took the relaxation's first steps, and DFT finished it. No distortion of lower symmetry was looked for, except any that an order of spins or orbitals brings, so the crystal may be unstable against one.", "The values with spin–orbit coupling rest on a further run, with no atom moved and the spins started along c. All the others leave it out. In our tests on four compounds of Pb, formation energies lay 0.12 eV per atom below measured enthalpies on average without the coupling, and 0.03 below with it.", "The hull is built from a list of measured and predicted phases of these elements, in the same method. Most of those were relaxed by a learned potential and then loosely by DFT, which in a few left the potential's cell as it was.", "Without spin–orbit coupling, which lowers free atoms of Tl, Pb, Bi and Po, the cohesive energy is too high.", "Our list of phases has no other structure of this formula, so none was compared.", "r²SCAN can make the volume of a compound of divalent Eu 5% too small.", "Its gap is called direct or indirect in the zone of the magnetic cell, which is twice as large as the crystal's primitive cell and folds its bands. r²SCAN puts europium's filled 4f states too high, so the real gap may be much wider than r²SCAN's.", "Its two gaps alone don't show whether spin–orbit coupling has inverted the bands.", "With spin–orbit coupling a gap in r²SCAN+rVV10 is usually too narrow, unless the bands are inverted, so it needn't be nearer the real one than the gap without.", "r²SCAN+rVV10 can choose the wrong magnetic order, or give one to a crystal that really has none."], "caution": "Some of these results are doubtful; see the notes after them.", "structure": {"cell": {"a": 5.181, "c": 7.857}, "sites": [["Ca", "2d", "1/3", "2/3", 0.3506], ["Eu", "1a", 0, 0, 0], ["Bi", "2d", "1/3", "2/3", 0.7716]], "relaxed_in": "r²SCAN+rVV10", "before_relaxation": {"source": "a guess, made by putting other elements into another crystal's structure, and relaxing or resizing it with learned potentials", "space_group": "P-3m1", "cell": {"a": 5.229, "c": 7.942}, "sites": [["Ca", "2d", "1/3", "2/3", 0.3494], ["Eu", "1a", 0, 0, 0], ["Bi", "2d", "1/3", "2/3", 0.7713]]}}, "values": {"formation_energy_eV_per_atom": -1.049, "energy_above_hull_meV_per_atom": 32, "cohesive_energy_eV_per_atom": 3.43, "band_gap_eV": 0.36, "gap_is_direct": false, "least_direct_gap_eV": 0.44, "density_g_per_cm3": 5.91, "volume_Å3_per_atom": 36.53, "magnetic_order": "antiferromagnetic", "kind_of_order_is_decided_in_this_method": false, "net_moment_μB_per_formula_unit": 0.0, "formation_energy_with_spin_orbit_eV_per_atom": -1.025, "band_gap_with_spin_orbit_eV": 0.16, "dimensions_of_bonding": 3, "is_polar": false, "nearest_neighbours_Å": {"Ca–Bi": 3.14, "Eu–Bi": 3.49}, "neighbours": {"Ca": "4 Bi (3 at 3.14 and 1 at 3.31 Å), 3 Ca at 3.80 Å and 3 Eu at 4.07 Å", "Eu": "6 Bi at 3.49 Å and 6 Ca at 4.07 Å", "Bi": "4 Ca (3 at 3.14 and 1 at 3.31 Å) and 3 Eu at 3.49 Å"}, "lowest_mixture_of_other_formulas": [{"formula": "Ca5Bi3", "space_group": "Pnma", "share_of_atoms": 0.4, "formation_energy_eV_per_atom": -1.048, "structure_is_from": "the Materials Project"}, {"formula": "Eu4Bi3", "space_group": "I-43d", "share_of_atoms": 0.35, "formation_energy_eV_per_atom": -1.138, "structure_is_from": "the Materials Project"}, {"formula": "Ca3Bi2", "space_group": "Pnma", "share_of_atoms": 0.25, "formation_energy_eV_per_atom": -1.056, "structure_is_from": "our own calculations"}], "energy_above_that_mixture_meV_per_atom": 32}, "notes_on_the_results": {"notes": ["The formation energy is relative to fcc Ca, distorted bcc Eu (antiferromagnetic in r²SCAN+rVV10) and rhombohedral Bi.", "The relaxed crystal is itself among the listed phases, one built by analogy with a form of EuMg₂Bi₂.", "The magnetic order is undecided, since the lowest states are too close to rank with confidence.", "The gap depends on the order: in r²SCAN+rVV10 and on the same k-points, another state, with a net moment of 7.0 μB per formula unit, has a gap that is 0.15 eV narrower."], "on_the_method": {"known_error": "On compounds with a large volume per atom in our tests, it missed measured formation enthalpies by 0.06 eV per atom and volumes by 1.7% on average. Its competing phases and elements may have used any of our builds. Put on one zero, their energies agreed within 0.13 meV per atom in nine of ten, but about one magnetic run in fifty ended in another state."}}, "run_times": {"relaxation_and_ground_state": ["The learned potential PET-OMat, first guess at the structure, which DFT may not use (5 atoms): 9 s on 4 vCPUs (AMD EPYC).", "r²SCAN+rVV10 single point, 4 runs (spin-polarised): from 4 s (5 atoms, 75 k-points) to 14 s (10 atoms, 72 k-points, light settings) on 4 vCPUs, summing to 36 s.", "r²SCAN+rVV10 single point, 2 runs (10 atoms, 72 k-points, spin-polarised, light settings): 10 to 11 s each on 16 vCPUs (Intel Xeon).", "r²SCAN+rVV10 relaxation, 4 runs (spin-polarised): from 9 s (5 atoms, 144 k-points, 5 steps) to 11 s (10 atoms, 144 k-points, 2 steps) on 16 vCPUs (Intel Xeon), summing to 39 s.", "r²SCAN+rVV10 single point with band energies, 2 runs (10 atoms, 144 k-points, spin-polarised): 19 s (bands at 9 k-points) and 24 s (bands at 54 k-points) on 16 vCPUs (Intel Xeon).", "r²SCAN+rVV10 single point with band energies (10 atoms, 50 k-points, bands at 9 k-points, spin-polarised): 15 s on 4 vCPUs (AMD EPYC).", "r²SCAN+rVV10+SOC single point with band energies, 2 runs (10 atoms, 50 k-points): 21 s (bands at 9 k-points) and 24 s (with a search for the band edges over many further k-points) on 16 vCPUs (Intel Xeon).", "Together these used 43 vCPU-minutes."]}}